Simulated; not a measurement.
{"formula": "Mn2TeSe2", "space_group": "Immm", "property": "electric field gradients and quadrupole couplings", "method": {"name": "r²SCAN", "program": "dft", "known_error": "In our tests on 74 crystals, none a known magnet or with a U, 83 quadrupole couplings lay typically 10% from the measured ones, but small ones can be far off, and in four salts with nearly degenerate d orbitals Fe's Mössbauer splittings were mostly 1.6 to 3 times too large."}, "notes": ["The gradients are for atoms at rest. Vzz is the tensor's principal value of largest size. A coupling is the size of eQVzz/h, for the isotope's tabulated quadrupole moment Q (Stone, IAEA, INDC(NDS)-0833, 2021).", "Spin–orbit coupling is left out, which can move the gradients at and beside Te. In our tests it moved some heavy elements' by next to nothing, and Bi's in Bi₂Se₃ by over half.", "The gradients are those of the magnetic state, whose order, uneven filling of the orbitals or slight distortion can give a site a gradient or an asymmetry that the structure's symmetry forbids. Where it makes a site's atoms differ, the largest is given. An NQR line leaves out the hyperfine field of that order, which would split it.", "The remaining notes are on the crystal's structure and ground state.", "Without a U, r²SCAN can turn an insulating sulfide or selenide with moments into a metal, as r²SCAN did GaV₄S₈ in our tests, though most such metals had no gap in HSE06 either.", "r²SCAN can give a metal moments that are too large, or that the real one lacks, and can choose the wrong order.", "r²SCAN's large moments on Mn made several metals' volumes over 5% too large in our tests."], "caution": "Some of these results are doubtful; see the notes after them.", "structure": {"cell": {"a": 3.798, "b": 5.217, "c": 11.921}, "sites": [["Mn", "4i", 0, 0, 0.1719], ["Te", "2b", 0, 0.5, 0.5], ["Se", "4j", 0.5, 0, 0.3154]], "relaxed_in": "r²SCAN", "starting_structure": "a calculated one from the Alexandria database"}, "values": {"sites": {"Mn": {"Vzz_1e21_V_per_m2": 1.22, "asymmetry": 0.89, "Vzz_axis": "along b (towards a neighbouring Se)", "isotope": "55Mn", "quadrupole_coupling_size_MHz": 9.71, "highest_NQR_line_MHz": 2.62}, "Te": {"Vzz_1e21_V_per_m2": -30.7, "asymmetry": 0.15}, "Se": {"Vzz_1e21_V_per_m2": 7.88, "asymmetry": 0.49}}}, "ground_state": {"method": "r²SCAN", "program": "dft", "energy_above_hull_meV_per_atom": 137, "magnetic_order": "ferromagnetic"}, "notes_on_the_results": {"notes": ["By Löwdin's projections, Mn's d orbitals hold 5.38 electrons, and dxy + dx²−y² − (dxz + dyz)/2 − dz² is +0.03, with z along the axis of Vzz. These counts move charge from anions to cations, so they compare only between sites with like neighbours, and to about 0.03 electron. A positive imbalance makes Vzz more positive, but uneven p orbitals, which aren't counted, often outweigh it.", "At Te and Se, a coarser mesh of k-points may change the gradient by up to a quarter, or by 0.04 × 10²¹ V/m² where it is small.", "Where the asymmetry is near 1, Vzz's sign and axis say little."]}, "run_times": {"this_property": ["r²SCAN single point with electric field gradients, 2 runs (5 atoms, spin-polarised): 50 s (1,728 k-points) and 1.7 min (3,888 k-points) on 16 vCPUs (Intel Xeon).", "r²SCAN single point (5 atoms, 960 k-points, spin-polarised): 77 s on 4 vCPUs (AMD EPYC).", "Together these used 46 vCPU-minutes."]}}